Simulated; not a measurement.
{"subject": "Diffusion of one Cu adatom on V(110)", "series": ["Adatoms on V(110), in which the adatom changes", "Cu adatoms on metals' bcc (110) faces, in which the substrate's metal changes"], "substrate": "The cell has V₆₄ and one adatom, in 10.25 × 10.25 Å at 109°, and is 21.7 Å high. It was cut from the bcc crystal (a = 2.959 Å in PBEsol), with close-packed rows along x, and its lowest 32 atoms are held. The clean slab was relaxed in each semilocal method, also from one random shake, which found nothing lower by over 0.02 eV. No other reconstruction was tried, whatever the real face does.", "method": {"PBEsol": "Plane-wave PAW in the DFT code, with a cutoff of 420 eV (the middle of a smooth one), 3 × 3 k-points centred on Γ, Gaussian smearing of 0.15 eV extrapolated to zero, and a dipole correction. Sites and saddles were run without spin, unless a test of each found a lower magnetic state. Each site and saddle is converged to 0.03 eV/Å on DFT's own forces, and each saddle's DFT curvature along its path is negative or nearly zero, unless a doubt says otherwise. Forces had an SCF tolerance of 1e-6 eV an atom, which is looser than the default. Each energy had the default, and the program's search for lower electronic states. In a magnetic slab that search keeps the order of the slab's moments.", "r²SCAN+rVV10": "Converged in the same way at its own lattice constant (+0.6%), with a cutoff of 450 eV. Its points began at PBEsol's, and it had no search of its own for other sites or paths.", "RPBE": "Converged in the same way at its own lattice constant (+2.1%), with a cutoff of 420 eV. Its points began at PBEsol's, and it had no search of its own for other sites or paths.", "search": "The learned potential PET-OMat-S v1.0.0 and then PET-OMAD-S v1.0.0, corrected to this case's 12 PBEsol points, proposed the structures. From 6 unlike places it found 1 site and traced 2 paths between sites, and 2 exchanges with one surface atom, of which DFT followed the lowest if it came within about 0.6 eV of the hops. Every energy here is DFT's, but which sites a saddle joins, and the stability of each point in other directions, rest on that corrected potential. An exchange that DFT didn't follow can still end far below the adatom's lowest site.", "left_out": "The energies have no zero-point or thermal part, and no spin–orbit coupling. The cell is neutral, and the surface has no defects but those named."}, "known_errors": ["Against 87 measured barriers on flat faces, mostly of metals, r²SCAN+rVV10's median error is 26% (0.08 eV), more often too high than too low, which misses our mark of 20%. Between cases that share an adatom or a substrate and differ by over 0.1 eV, it has the right order in 169 of 186 pairs, with a mean error of 47% of the mean difference. The measurements have errors too, and those of different laboratories sometimes differ severalfold. On the 67 that all three have, the median errors are 25% in r²SCAN+rVV10, 26% in PBEsol and 19% in RPBE.", "Against 26 measured adsorption energies of metal atoms, nearly all on metals, r²SCAN+rVV10's median error is 26% (0.53 eV; always guessing the measured median gives 15%), and it binds too strongly in 21. That misses our mark of 10%.", "A harder search from other starts, begun on another potential, was made for 24 random cases of this sort. It changed none of 31 barriers by over 0.03 eV, and 2 more had a value in only one of the searches. Rearranged structures are only met by chance, and it met one over 0.1 eV below the usual search's lowest in 1 of those cases. In one its lowest site was 1.6 eV (20%) higher.", "In 15 random cases on flat metals, two more layers with a finer k-mesh and more vacuum changed barriers by a mean of 0.01 eV (2% of their mean size) and at most 0.03 eV, and adsorption energies by a mean of 0.04 eV (1% or less of their mean size) and at most 0.14 eV. In 1 case the larger cell gave no barrier. In one more the two cells' lowest sites were unlike structures, 2.8 eV apart.", "In 11 random cases on flat metals, a wider cell changed barriers by a mean of 0.01 eV (3% of their mean size) and at most 0.07 eV, and adsorption energies by a mean of 0.04 eV (1% of their mean size) and at most 0.11 eV. In one more the two cells' lowest sites were unlike structures, 1.1 eV apart."], "meanings": "An adsorption energy is from the clean slab and the free atom, and is negative where the atom binds. A barrier for hopping is the highest saddle on the lowest route that was found from the adatom's lowest site to a copy of it, less that site's energy. A structure counts as rearranged, and not as a site, if an atom of the slab has left its place, or if the adatom lies over 2 Å below where it would touch the slab from above (by covalent radii).", "doubts": ["Some of these results are doubtful; see the notes after them."], "energies_eV": {"barrier for hopping, in the easiest direction": {"PBEsol": 0.212, "r²SCAN+rVV10": 0.194, "RPBE": 0.191}, "adsorption energy": {"PBEsol": -3.872, "r²SCAN+rVV10": -3.854, "RPBE": -3.141}}, "agreement_between_methods": ["The barrier for hopping spans 0.021 eV among these 3 methods, or 11% of their mean size.", "The adsorption energy spans 0.731 eV among these 3 methods, or 20% of their mean size.", "They agree on the sign of each energy that more than one of them gives."], "rates_per_second": {"about": "At 25, 100, 250 and 400 °C, for crossing one copy of that saddle from the site that its barrier counts from, by transition-state theory with no tunnelling or recrossing. Every method takes PBEsol's prefactors, which treat the adatom alone, on a held slab, as a quantum harmonic oscillator. The prefactors haven't been checked against measurements, and an error of 0.1 eV in a barrier changes a rate 49-fold at 25 °C and 5.6-fold at 400 °C.", "hopping, in the easiest direction": {"prefactor": "1.6e12, 1.6e12, 1.6e12, 1.6e12 (from vibrations of 1.5, 3.2 and 5.4 THz at the site, and 3.0 and 5.5 THz across the saddle)", "PBEsol": "4.1e8, 2.1e9, 1.4e10, 4.0e10", "r²SCAN+rVV10": "8.2e8, 3.8e9, 2.1e10, 5.5e10", "RPBE": "9.2e8, 4.1e9, 2.3e10, 5.8e10", "fastest_over_slowest": "2.3, 1.9, 1.6, 1.4"}}, "routes_in_PBEsol": {"barrier for hopping, in the easiest direction": "Routes of this height span the whole plane. On the corrected potential one of them has 1 move, of 2.6 Å, and advances by (0.8, -2.4) Å."}, "sites_and_saddles_in_PBEsol": {"lowest site": {"place": "a long bridge (the lattice's own site)", "nearest_neighbours_A": "2 V at 2.43, 2 V at 2.73", "height_over_the_clean_slab's_outermost_atom_A": 1.88, "most_displaced_atom_of_the_slab": "V, by 0.08 Å", "adatom's_Bader_charge_e": -0.42, "adatom's_Hirshfeld_moment_muB": 0.0, "change_in_the_work_function_eV": -0.25, "atoms_around_the_adatom_A": "Cu 0.00 0.00 0.00; V -0.89 -1.26 -1.88; V 0.89 1.26 -1.88; V 1.66 -1.17 -1.83; V -1.66 1.17 -1.83; V 0.00 0.00 -3.86; V -3.39 -1.20 -1.85; V 3.39 1.20 -1.85; V 0.01 3.60 -1.86; V -0.01 -3.60 -1.85"}, "saddle of the hop": {"energy_over_the_lowest_site_eV": 0.212, "place": "a short bridge", "nearest_neighbours_A": "2 V at 2.38", "height_over_the_clean_slab's_outermost_atom_A": 1.9, "most_displaced_atom_of_the_slab": "V, by 0.12 Å", "adatom's_Bader_charge_e": -0.41, "adatom's_Hirshfeld_moment_muB": 0.0, "change_in_the_work_function_eV": -0.26, "adatom's_rough_share_of_the_motion_along_the_path": 0.97, "atoms_around_the_adatom_A": "Cu 0.00 0.00 0.00; V 0.48 -1.28 -1.95; V -0.48 1.28 -1.95; V -2.06 -1.18 -1.81; V 2.06 1.18 -1.81; V -2.98 1.21 -1.87; V 2.99 -1.21 -1.87; V -1.28 -0.01 -3.88; V 1.29 0.01 -3.88"}}, "clean_surface": {"work_function_eV": {"PBEsol": 4.88, "r²SCAN+rVV10": 4.93, "RPBE": 4.61}, "top_layer's_d_band_centre_from_the_Fermi_level_eV": {"PBEsol": {"V": 0.76}}, "largest_Hirshfeld_moment_of_an_atom_muB": {"PBEsol": 0.0, "r²SCAN+rVV10": 1.69, "RPBE": 0.61}}, "free_atom": {"moment_muB": {"PBEsol": 1.0, "r²SCAN+rVV10": 1.0, "RPBE": 1.0}}, "notes_on_the_results": {"doubts": ["The clean slab is magnetic in r²SCAN+rVV10 (up to 1.69 μB on an atom) and RPBE (up to 0.61 μB on an atom), but not in PBEsol. That magnetism may be an error of the functional, which its values then carry."]}, "run_times": ["r²SCAN+rVV10 relaxation of a bulk metal in the DFT code (1 atoms): 10 s on 8 vCPUs (AMD EPYC).", "r²SCAN+rVV10 relaxation of a clean slab (64 atoms): 3,314 s on 16 vCPUs (AMD EPYC).", "PBEsol relaxation of a bulk metal in the DFT code (1 atoms): 11 s on 8 vCPUs (AMD EPYC).", "PBEsol relaxation of a clean slab, 2 runs (64 atoms): 143 to 254 s each on 16 vCPUs (AMD EPYC).", "search for sites and paths on the learned potential PET-OMat-S v1.0.0 (65 atoms): 200 s on 8 vCPUs (AMD EPYC).", "PBEsol single points that steer the search in the DFT code, 2 runs (65 atoms): 14 to 23 s each on one H100.", "search for sites and paths on the learned potential PET-OMAD-S v1.0.0, corrected to the DFT points so far, 2 runs (65 atoms): 137 to 254 s each on 8 vCPUs (AMD EPYC).", "PBEsol points that settle a minimum, and its search for lower states, in the DFT code (65 atoms): 44 s on one H100.", "PBEsol points that settle a saddle, and its search for lower states, in the DFT code (65 atoms): 47 s on one H100.", "PBEsol single point of a clean slab, with the search for lower states, in the DFT code (64 atoms): 211 s on 16 vCPUs (AMD EPYC).", "PBEsol states of a free atom in the DFT code (1 atoms): 11 s on 8 vCPUs (AMD EPYC).", "PBEsol single points for the adatom's vibrations in the DFT code, 2 runs (65 atoms): 18 to 20 s each on one H100.", "r²SCAN+rVV10 single point of a clean slab, with the search for lower states, in the DFT code (64 atoms): 367 s on 16 vCPUs (AMD EPYC).", "r²SCAN+rVV10 states of a free atom in the DFT code (1 atoms): 31 s on 8 vCPUs (AMD EPYC).", "r²SCAN+rVV10 points that settle a minimum, and its search for lower states, in the DFT code (65 atoms): 77 s on one H100.", "r²SCAN+rVV10 points that settle a saddle, and its search for lower states, in the DFT code (65 atoms): 45 s on one H100.", "RPBE relaxation of a bulk metal in the DFT code (1 atoms): 10 s on 8 vCPUs (AMD EPYC).", "RPBE relaxation of a clean slab, 2 runs (64 atoms): 353 to 383 s each on 16 vCPUs (AMD EPYC).", "RPBE single point of a clean slab, with the search for lower states, in the DFT code (64 atoms): 347 s on 16 vCPUs (AMD EPYC).", "RPBE states of a free atom in the DFT code (1 atoms): 11 s on 8 vCPUs (AMD EPYC).", "RPBE points that settle a minimum, and its search for lower states, in the DFT code (65 atoms): 34 s on one H100.", "RPBE points that settle a saddle, and its search for lower states, in the DFT code (65 atoms): 40 s on one H100."]}